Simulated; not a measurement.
{"material": "amorphous Si₇₇Ge₂₃ oxide", "family": "silicate glasses and oxynitrides", "design": {"base": "Si", "second": "Ge", "second_percent": 23, "third": null, "third_percent": 0, "fourth": null, "fourth_percent": 0, "nitrogen": 0}, "nominal_atomic_percent": {"Ge": 7.67, "O": 66.67, "Si": 25.67}, "method": "One cell of this glass, which learned potentials quenched from the melt and DFT then relaxed. One cell's values scatter about the glass's. Springs kept the hot anions from pairing. So fast a quench leaves more disorder than a real glass has, and the composition may really crystallise or unmix. VASP then calculated the cells in r²SCAN+rVV10 at one k-point, without spin. A cell counts as relaxed if no force is over 0.15 eV/Å. A learned potential proposes how the ions follow a strain or a field, and directions in which it slides are pinned. That can leave one cell's modulus a fifth too high. The moduli are Voigt's averages, an upper bound. Neighbours are counted within 1.32 times the cation's usual distance to its three nearest anions, and their means are over the cations. The mean bond length averages each kind of bond's median. The formation energy is from the elements' crystals and molecules, whose runs had their own cutoff and k-meshes, with no correction. The electrons' responses are plain r²SCAN's. The spectrum is of independent electrons on a finer mesh, with the empty bands raised by HSE06's shift. Tauc's line is fitted where α is 30,000 to 100,000 per cm, and no gap is given where it ends well below the cells' lowest transitions. The index is at 633 nm, from ε∞ in a finite field, with that spectrum's dispersion.", "check_against_measurements": {"summary": "Against measurements on dense films and bulk glasses of oxides and oxynitrides, this method's mean error, and its root-mean-square error in a change, were: density 1% low and 5% (45 cases); Young's modulus 18% low and 21% (29 cases); index 1% high and 3% (34 cases); dielectric constant κ 3% low and 37% (76 cases); Tauc gap 13% low and 23% (31 cases, and 1 with no value). Over amorphous materials of all sorts, they were 1% high and 2% for 50 bond lengths, and 1% high and 13% for 53 coordination numbers. No formation energy or thermal conductivity was compared.", "properties": {"density": {"bar": "met", "least_change_taken_as_resolved": "12%"}, "Young's modulus": {"bar": "missed, with an error in a change of 21% (23% among films), against a bar of 11% and 64% for predicting no change", "least_change_taken_as_resolved": "26%"}, "refractive index": {"bar": "missed, with an error in a change of 4.1% among films, against a bar of 3.5% and 19% for predicting no change", "least_change_taken_as_resolved": "7%"}, "dielectric constant κ": {"bar": "missed, with an error in a change of 37% (45% among films), against a bar of 15% and 90% for predicting no change", "least_change_taken_as_resolved": "57%"}, "Tauc gap": {"bar": "missed, with an error in a change of 23%, against a bar of 9% and 39% for predicting no change", "least_change_taken_as_resolved": "26%"}, "mean bond length": {"bar": "missed, with an error in a change of 2.7% among films, against a bar of 2% and 22% for predicting no change", "least_change_taken_as_resolved": "4%"}, "mean coordination number": {"bar": "missed, with an error in a change of 13% (15% among films), against a bar of 10% and 69% for predicting no change", "least_change_taken_as_resolved": "17%"}}}, "atoms_in_the_cell": {"Ge": 8, "O": 68, "Si": 26}, "density_g_per_cm3": 2.613, "youngs_modulus_gpa": 63.725, "mean_coordination": 4.0, "mean_bond_length_angstrom": 1.651, "formation_energy_ev_per_atom": -2.664, "static_dielectric_constant": 4.213, "refractive_index": 1.507, "tauc_gap_ev": 6.349, "bulk_modulus_gpa": 38.373, "shear_modulus_gpa": 26.048, "electronic_dielectric_constant": 2.243, "hse06_gap_between_levels_at_gamma_ev": 6.161, "failures": [], "structure_from_the_learned_potential": {"cubic_cell_side_angstrom": 11.565, "positions_angstrom": {"Ge": [[6.802, 7.586, 4.783], [6.214, 4.148, 2.346], [2.457, 8.498, 0.985], [8.212, 10.183, 8.444], [9.705, 8.316, 6.241], [10.641, 10.587, 3.934], [0.126, 0.754, 9.617], [1.973, 3.722, 2.484]], "O": [[2.76, 11.145, 9.664], [5.872, 10.642, 0.438], [0.783, 10.699, 4.055], [9.385, 9.062, 7.811], [7.324, 4.321, 8.801], [0.947, 1.449, 8.236], [1.715, 9.14, 11.12], [6.004, 4.361, 4.025], [7.954, 0.767, 2.79], [7.517, 1.789, 9.543], [10.223, 1.665, 9.828], [5.49, 5.432, 1.381], [3.133, 5.022, 2.405], [3.151, 9.819, 4.47], [0.202, 10.56, 9.427], [3.491, 4.588, 11.384], [7.938, 3.976, 2.23], [9.444, 2.033, 1.116], [7.667, 8.836, 0.972], [0.84, 2.089, 5.739], [5.811, 1.527, 6.9], [1.003, 3.898, 3.889], [11.13, 5.959, 2.609], [4.687, 0.223, 2.631], [9.935, 8.282, 2.117], [2.101, 8.84, 8.578], [9.914, 4.507, 0.567], [4.47, 1.988, 4.581], [3.627, 0.462, 0.363], [1.088, 8.276, 2.088], [8.149, 9.837, 3.409], [5.686, 8.92, 4.617], [9.031, 2.687, 7.624], [5.844, 6.358, 5.566], [8.467, 11.292, 0.403], [5.312, 3.375, 9.981], [3.647, 9.631, 1.547], [8.083, 7.776, 5.925], [3.078, 4.505, 8.811], [9.095, 0.096, 8.212], [6.754, 10.519, 7.551], [10.416, 9.039, 4.803], [5.344, 2.662, 2.057], [1.083, 0.995, 11.074], [9.455, 5.278, 7.822], [2.078, 4.307, 6.318], [7.621, 9.78, 10.043], [3.972, 8.574, 6.656], [11.065, 4.46, 5.926], [3.217, 1.903, 6.926], [4.956, 3.908, 6.351], [7.581, 3.569, 11.347], [0.534, 5.281, 8.189], [0.846, 4.012, 1.167], [1.425, 8.783, 6.055], [4.71, 10.951, 6.081], [6.963, 0.059, 5.124], [11.479, 6.611, 0.377], [2.563, 6.619, 7.323], [3.402, 7.055, 0.714], [7.557, 4.393, 6.169], [1.822, 11.299, 6.367], [9.505, 0.013, 4.828], [10.338, 11.235, 2.284], [2.8, 2.187, 2.53], [7.561, 7.343, 3.199], [10.854, 7.056, 6.582], [3.079, 2.25, 10.094]], "Si": [[2.671, 0.838, 10.71], [2.093, 5.145, 7.71], [8.341, 8.544, 2.41], [11.257, 5.153, 1.153], [1.722, 1.274, 6.833], [3.736, 3.706, 10.054], [8.078, 11.349, 4.06], [6.097, 4.756, 5.559], [4.574, 2.334, 6.171], [4.486, 10.976, 1.233], [0.845, 3.684, 5.461], [9.1, 0.55, 1.642], [8.335, 4.16, 7.558], [8.953, 1.577, 8.801], [2.482, 8.196, 7.16], [3.885, 5.55, 1.06], [1.69, 9.9, 9.695], [8.734, 3.479, 0.911], [1.752, 10.149, 5.223], [4.333, 1.778, 2.978], [4.423, 9.513, 5.425], [10.877, 5.538, 7.137], [6.126, 11.557, 6.492], [6.896, 3.255, 9.926], [7.375, 10.146, 0.045], [11.288, 7.411, 1.832]]}}, "structure_relaxed_by_dft": {"cubic_cell_side_angstrom": 11.509, "positions_angstrom": {"Ge": [[6.775, 7.57, 4.764], [6.193, 4.137, 2.334], [2.444, 8.462, 1.007], [8.24, 10.13, 8.374], [9.707, 8.275, 6.174], [10.603, 10.567, 3.899], [0.093, 0.749, 9.615], [1.955, 3.672, 2.467]], "O": [[2.705, 11.068, 9.626], [5.88, 10.614, 0.414], [0.793, 10.716, 4.058], [9.437, 9.028, 7.749], [7.259, 4.29, 8.765], [0.909, 1.444, 8.229], [1.669, 9.087, 11.099], [5.945, 4.373, 4.005], [7.922, 0.768, 2.725], [7.461, 1.75, 9.479], [10.152, 1.694, 9.824], [5.471, 5.412, 1.356], [3.129, 4.966, 2.422], [3.142, 9.792, 4.444], [0.142, 10.497, 9.42], [3.452, 4.541, 11.346], [7.92, 3.971, 2.232], [9.446, 2.054, 1.103], [7.644, 8.789, 0.94], [0.829, 2.023, 5.713], [5.801, 1.554, 6.884], [0.962, 3.836, 3.855], [11.09, 5.922, 2.607], [4.702, 0.207, 2.637], [9.891, 8.242, 2.105], [2.028, 8.758, 8.546], [9.86, 4.535, 0.535], [4.434, 1.988, 4.577], [3.631, 0.456, 0.362], [1.093, 8.261, 2.14], [8.091, 9.791, 3.377], [5.669, 8.911, 4.599], [8.992, 2.694, 7.588], [5.802, 6.362, 5.563], [8.475, 11.244, 0.347], [5.258, 3.308, 9.948], [3.676, 9.565, 1.531], [8.054, 7.796, 5.901], [3.067, 4.473, 8.762], [9.118, 0.107, 8.161], [6.797, 10.482, 7.46], [10.387, 8.997, 4.723], [5.33, 2.646, 2.05], [1.054, 0.958, 11.081], [9.387, 5.291, 7.791], [2.042, 4.257, 6.273], [7.606, 9.722, 9.955], [3.946, 8.555, 6.644], [10.968, 4.374, 5.911], [3.197, 1.889, 6.938], [4.9, 3.919, 6.337], [7.534, 3.529, 11.299], [0.523, 5.245, 8.147], [0.846, 3.986, 1.136], [1.405, 8.72, 6.002], [4.687, 10.924, 6.085], [6.894, 0.108, 5.049], [11.474, 6.611, 0.386], [2.561, 6.568, 7.259], [3.357, 7.003, 0.729], [7.507, 4.389, 6.132], [1.825, 11.207, 6.402], [9.446, 0.024, 4.797], [10.318, 11.198, 2.247], [2.785, 2.138, 2.512], [7.516, 7.293, 3.175], [10.831, 6.985, 6.472], [3.004, 2.227, 10.049]], "Si": [[2.636, 0.812, 10.683], [2.08, 5.103, 7.659], [8.296, 8.497, 2.386], [11.217, 5.144, 1.132], [1.707, 1.244, 6.839], [3.691, 3.665, 10.013], [8.026, 11.31, 4.011], [6.042, 4.759, 5.54], [4.54, 2.339, 6.166], [4.501, 10.922, 1.229], [0.807, 3.616, 5.427], [9.085, 0.563, 1.593], [8.279, 4.159, 7.525], [8.915, 1.579, 8.76], [2.454, 8.146, 7.123], [3.861, 5.509, 1.068], [1.631, 9.826, 9.662], [8.706, 3.483, 0.9], [1.744, 10.107, 5.21], [4.321, 1.757, 2.974], [4.404, 9.492, 5.413], [10.813, 5.493, 7.089], [6.115, 0.024, 6.45], [6.839, 3.21, 9.883], [7.372, 10.1, 0.011], [11.251, 7.387, 1.854]]}}, "run_times": ["melt and quench on the learned potential PET-MAD-S 1.6 (with VASP's single points, to correct its pressure), 6 runs (99 to 102 atoms): 7,265 to 12,249 s each on 4 vCPUs (AMD EPYC).", "r²SCAN+rVV10 relaxation in VASP, 6 runs (99 to 102 atoms): 469 to 1,661 s each on 16 vCPUs (AMD EPYC, Intel Xeon).", "r²SCAN response to a field in VASP, 4 runs (99 to 102 atoms): 1,469 to 5,940 s each on 16 vCPUs (AMD EPYC, Intel Xeon).", "r²SCAN response to a field in VASP (again, by damped steps, as the Born charges had missed their sum rule), 2 runs (102 atoms): 2,404 to 3,874 s each on 16 vCPUs (AMD EPYC).", "r²SCAN+rVV10 force constants in VASP, 4 runs (99 to 102 atoms): 943 to 1,497 s each on 16 vCPUs (AMD EPYC, Intel Xeon).", "r²SCAN+rVV10 elastic constants in VASP, 6 runs (99 to 102 atoms): 1,738 to 3,007 s each on 16 vCPUs (AMD EPYC, Intel Xeon).", "HSE06 levels in VASP, 4 runs (99 to 102 atoms): 208 to 281 s each on 16 vCPUs (AMD EPYC, Intel Xeon).", "r²SCAN optical spectrum in VASP, 4 runs (99 to 102 atoms): 490 to 808 s each on 16 vCPUs (AMD EPYC, Intel Xeon)."]}